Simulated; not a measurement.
{"formula": "RbZn4AsP2", "space_group": "P4/mmm", "property": "electric field gradients and quadrupole couplings", "method": {"name": "r²SCAN", "program": "dft", "known_error": "In our tests on 74 crystals, 83 quadrupole couplings of various elements lay typically 10% from the measured ones, and within 25% four times in five, though small ones can be far off."}, "notes": ["The gradients are for atoms at rest. Vzz is the tensor's principal value of largest size. A coupling is the size of eQVzz/h, for the isotope's tabulated quadrupole moment Q (Stone, IAEA, INDC(NDS)-0833, 2021)."], "values": {"sites": {"Rb": {"Vzz_1e21_V_per_m2": -1.02, "asymmetry": 0.0, "isotope": "87Rb", "quadrupole_coupling_size_MHz": 3.29, "highest_NQR_line_MHz": 1.64}, "Zn": {"Vzz_1e21_V_per_m2": -5.67, "asymmetry": 0.6, "isotope": "67Zn", "quadrupole_coupling_size_MHz": 16.7, "highest_NQR_line_MHz": 4.73}, "As": {"Vzz_1e21_V_per_m2": 3.5, "asymmetry": 0.0, "Vzz_axis": "along c", "isotope": "75As", "quadrupole_coupling_size_MHz": 26.3, "highest_NQR_line_MHz": 13.1}, "P": {"Vzz_1e21_V_per_m2": -1.86, "asymmetry": 0.0}}}, "structure": {"cell": {"a": 4.069, "c": 10.285}, "sites": [["Rb", "1a", 0, 0, 0], ["Zn", "4i", 0, 0.5, 0.3383], ["As", "1b", 0, 0, 0.5], ["P", "2h", 0.5, 0.5, 0.2143]], "relaxed_in": "r²SCAN", "starting_structure": "a calculated one, made by putting other elements into a structure from the Materials Project or the Crystallography Open Database and relaxing it with the learned potential PET-OMat"}, "ground_state": {"method": "r²SCAN", "program": "dft", "energy_above_hull_meV_per_atom": 12, "magnetic_order": "none"}, "notes_on_the_results": {"notes": ["By Löwdin's projections, As's p orbital along the axis of Vzz holds 1.59 electrons, and the two across it 1.62 each on average. These counts move charge from anions to cations, so they compare only between sites with like neighbours, and to about 0.03 electron. In our tests an imbalance of under 0.2 electron followed the gradient poorly.", "The remaining notes are on the crystal's structure and ground state.", "Another structure of this formula, one from our own calculations in space group P4mm, lies 11 meV per atom below the crystal.", "At its size, the gap in r²SCAN is typically 20 to 40% too narrow, by our tests, and can be under half the real one."]}, "run_times": {"this_property": ["r²SCAN single point with electric field gradients (8 atoms, 256 k-points): 7 s on 4 vCPUs (AMD EPYC).", "r²SCAN single point (8 atoms, 256 k-points): 6 s on 4 vCPUs (AMD EPYC).", "Together these used 52 vCPU-seconds."]}}